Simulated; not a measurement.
{"formula": "Ba4WN4Cl2", "space_group": "P2_1/m", "property": "effective masses", "method": {"name": "r²SCAN+rVV10 without spin–orbit coupling or phonons, as the bare bands' conductivity masses, averaged over each edge's carriers at 300 K", "program": "The DFT code and BoltzTraP2 26.3.1", "known_error": "In our tests against HSE06 with spin–orbit coupling, r²SCAN's mean masses were 8% off for the electrons of 12 semiconductors and 13% off for the holes of nine, which were mostly too light."}, "notes": ["A carrier's mass is the harmonic mean over directions.", "The distance to the next band is the least at one k-point, among the states within 0.1 eV of the edge.", "Values are capped at 50 mₑ. A heavier mass is only rough, and the interpolation's noise can make it far too light.", "Coordinates of k are in the reciprocal axes of the conventional cell.", "The remaining notes are on the crystal's structure and ground state.", "The gap in r²SCAN+rVV10 is typically 20 to 30% too narrow, by our tests."], "structure": {"cell": {"a": 8.435, "b": 6.151, "c": 10.679, "beta": 100.16}, "sites": [["Ba", "2e", -0.0021, 0.25, 0.3682], ["Ba", "2e", 0.2891, 0.25, 0.7105], ["Ba", "2e", 0.4411, 0.25, 0.3798], ["Ba", "2e", 0.8126, 0.25, 0.913], ["W", "2e", 0.7759, 0.25, 0.6007], ["N", "2e", 0.6109, 0.25, 0.6966], ["N", "2e", 0.9674, 0.25, 0.7171], ["N", "4f", 0.2398, 0.5026, 0.5028], ["Cl", "2e", 0.1614, 0.25, 0.1026], ["Cl", "2e", 0.6584, 0.25, 0.1613]], "relaxed_in": "r²SCAN+rVV10", "starting_structure": "a calculated one from the Materials Project"}, "values": {"electron_mass_mₑ": 0.79, "electron_masses_by_direction_mₑ": {"along b": 0.65, "normal to the bc plane": 0.7, "along c": 1.2}, "electron_density_of_states_mass_mₑ": 0.76, "effective_density_of_conduction_states_at_300_K_per_cm3": 1.7e+19, "conduction_bottom_at": "Γ", "distance_to_the_next_conduction_band_eV": 0.05, "hole_mass_mₑ": 2.8, "hole_masses_by_direction_mₑ": {"along a": 1.2, "along b": 4.4, "normal to the ab plane": "over 50"}, "hole_density_of_states_mass_mₑ": 6.7, "effective_density_of_valence_states_at_300_K_per_cm3": 4.4e+20, "valence_top_at": "near k = (0, 0.25, 0)", "distance_to_the_next_valence_band_eV": 0.0}, "ground_state": {"method": "r²SCAN+rVV10", "program": "dft", "energy_above_hull_meV_per_atom": 0, "magnetic_order": "none"}, "notes_on_the_results": {"notes": ["Holes, whose edge lies at a point near k = (0, 0.25, 0): 1.18 mₑ along a, 4.41 along b and 260 normal to the ab plane, with a harmonic mean of 2.78. Their density-of-states mass, with all bands and valleys, is 6.72 mₑ. At the edge's own wavevector, the next band lies 0.27 eV lower. Among the states within 0.1 eV of the edge, that vertical distance falls to zero."]}, "run_times": {"this_property": ["r²SCAN+rVV10 single point with band energies, 6 runs (22 atoms, 18 k-points): from 14 s (bands at 33 k-points) to 50 s (bands at 225 k-points) on 16 vCPUs (AMD EPYC), summing to 4.0 min.", "r²SCAN+rVV10 single point with band energies (22 atoms, 18 k-points, bands at 1 k-point): 13 s on 4 vCPUs (AMD EPYC).", "BoltzTraP2, band interpolation and Boltzmann transport (22 atoms, 8 bands, 708 irreducible k-points): 22 s on 4 vCPUs (AMD EPYC).", "Together these used 67 vCPU-minutes."]}}